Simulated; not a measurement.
{"series": "Exchange of hydroxide, oxide or water for C₉H₇NO, to give M(IV) with 1 × 8-hydroxyquinolinate, at a net charge of −1", "what_changes": "the element M", "about": "These values are gathered from the members' own records, and the series may have further members that aren't given here. A pair of members is compared in the methods that have both. The methods disagree on it if two put it in opposite orders, each by more than any stated margin, and it's otherwise too close to tell if one is within that margin. Signs are counted likewise. A percentage is null where the mean size is within the margin. Agreement between methods doesn't show that they're right.", "quantities": [{"quantity": "log₁₀ K of exchange, with 12 outer waters", "methods_and_checks": ["Single points in def2-TZVPD and SMD water, with any CCSD(T) in a local approximation (DLPNO) and near its basis limit, on B3LYP-D4's structures and vibrations of the lowest forms that a learned potential proposed, at 25 °C. Any CCSD(T) has ωB97M-V's outer waters. All methods share their arrangements, which scatter by about 6 kJ/mol a solute, so small differences between members may be chance. We found too few measured constants of this sort to check it. As a rough guide, this is the check of our binding constants. Against 553 binding constants that were measured, or follow from measured constants, ωB97M-V's values with 12 outer waters were 2.5 powers of ten off on average (50% of their mean size), with a mean error of +1.8."], "members": [{"member": "Si", "note": "[SiO(OH)₃]⁻ + C₉H₇NO ⇌ [Si(C₉H₆NO)(OH)₄]⁻.", "ωB97M-V": -1.7, "PBE0-D3(BJ)": -3.6, "r²SCAN-D4": -3.2, "CCSD(T)": -1.9}, {"member": "Ge", "note": "[Ge(OH)₅]⁻ + C₉H₇NO ⇌ [Ge(C₉H₆NO)(OH)₄]⁻ + H₂O.", "ωB97M-V": 6.8, "PBE0-D3(BJ)": 6.8, "r²SCAN-D4": 7.5}], "agreement": {"margin": 0.5, "all methods": {"on_each_member's_sign": {"agree": 2, "disagree": 0}, "on_each_pair's_order": {"agree": 1, "disagree": 0}}, "PBE0-D3(BJ) against ωB97M-V": {"on_each_member's_sign": {"agree": 2, "disagree": 0}, "on_each_pair's_order": {"agree": 1, "disagree": 0}, "mean_difference": -0.95, "mean_absolute_difference_as_percent_of_the_mean_size": 22.4, "mean_absolute_difference_in_changes_between_members_as_percent_of_their_mean_size": 22.4}, "r²SCAN-D4 against ωB97M-V": {"on_each_member's_sign": {"agree": 2, "disagree": 0}, "on_each_pair's_order": {"agree": 1, "disagree": 0}, "mean_difference": -0.4, "mean_absolute_difference_as_percent_of_the_mean_size": 25.9, "mean_absolute_difference_in_changes_between_members_as_percent_of_their_mean_size": 25.9}}}, {"quantity": "log₁₀ K of exchange, with no outer waters", "methods_and_checks": ["Single points in def2-TZVPD and SMD water, with any CCSD(T) in a local approximation (DLPNO) and near its basis limit, on B3LYP-D4's structures and vibrations of the lowest forms that a learned potential proposed, at 25 °C. Each species' form was chosen by ωB97M-V, allowing for outer waters, and so needn't be its lowest without them, or in another method. We found too few measured constants of this sort to check it. As a rough guide, this is the check of our binding constants. Against 553 binding constants that were measured, or follow from measured constants, ωB97M-V's values with no outer waters were 9.3 powers of ten off on average (185% of their mean size), with a mean error of +9.3."], "members": [{"member": "Si", "note": "[SiO(OH)₃]⁻ + C₉H₇NO ⇌ [Si(C₉H₆NO)(OH)₄]⁻.", "ωB97M-V": -3.9, "PBE0-D3(BJ)": -4.5, "r²SCAN-D4": -3.5, "LC-ωPBE-D3(BJ)": -4.4, "CCSD(T)": -4.2}, {"member": "Ge", "note": "[Ge(OH)₅]⁻ + C₉H₇NO ⇌ [Ge(C₉H₆NO)(OH)₄]⁻ + H₂O.", "ωB97M-V": 2.7, "PBE0-D3(BJ)": 2.6, "r²SCAN-D4": 3.6, "LC-ωPBE-D3(BJ)": 2.9}], "agreement": {"margin": 0.5, "all methods": {"on_each_member's_sign": {"agree": 2, "disagree": 0}, "on_each_pair's_order": {"agree": 1, "disagree": 0}}, "PBE0-D3(BJ) against ωB97M-V": {"on_each_member's_sign": {"agree": 2, "disagree": 0}, "on_each_pair's_order": {"agree": 1, "disagree": 0}, "mean_difference": -0.35, "mean_absolute_difference_as_percent_of_the_mean_size": 10.6, "mean_absolute_difference_in_changes_between_members_as_percent_of_their_mean_size": 7.6}, "r²SCAN-D4 against ωB97M-V": {"on_each_member's_sign": {"agree": 2, "disagree": 0}, "on_each_pair's_order": {"agree": 1, "disagree": 0}, "mean_difference": 0.65, "mean_absolute_difference_as_percent_of_the_mean_size": 19.7, "mean_absolute_difference_in_changes_between_members_as_percent_of_their_mean_size": 7.6}, "LC-ωPBE-D3(BJ) against ωB97M-V": {"on_each_member's_sign": {"agree": 2, "disagree": 0}, "on_each_pair's_order": {"agree": 1, "disagree": 0}, "mean_difference": -0.15, "mean_absolute_difference_as_percent_of_the_mean_size": 10.6, "mean_absolute_difference_in_changes_between_members_as_percent_of_their_mean_size": 10.6}}}, {"quantity": "the product's shortest bond from the centre to that ligand, in Å", "methods_and_checks": ["B3LYP-D4 in C-PCM water, with no outer waters. Each species' form was chosen by ωB97M-V, allowing for outer waters, and so needn't be its lowest without them, or in another method."], "members": [{"member": "Si", "note": "In [Si(C₉H₆NO)(OH)₄]⁻.", "B3LYP-D4": 1.81}, {"member": "Ge", "note": "In [Ge(C₉H₆NO)(OH)₄]⁻.", "B3LYP-D4": 1.998}]}]}